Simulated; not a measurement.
{"formula": "Sc2NiSi2", "space_group": "P4/mbm", "property": "Bader charges", "method": {"name": "r²SCAN, with Bader's analysis of the density", "program": "our DFT code", "known_error": "In our tests on over 100 crystals, our DFT code's and VASP's mean charges of an element differed by 0.01 e in the median, and by about 0.3 e at most, in perchlorates, where our DFT code's match a calculation with all the electrons."}, "notes": ["A Bader charge is not an oxidation state: in a salt it's usually smaller, and in an alloy it also counts how the atoms share the space.", "Our own script averages the atoms' charges, and gives any maximum of the density on a bond between two like atoms of a non-metal or metalloid to those atoms.", "Electrons between the atoms, as in an electride, count as an atom's unless the density has a maximum there."], "caution": "The crystal's structure or ground state is in some doubt; see the notes after the results.", "values": {"mean_charges_e": {"Sc": 1.46, "Ni": -0.9, "Si": -1.01}, "mean_basin_volumes_Å3": {"Sc": 11.2, "Ni": 17.9, "Si": 19.5}}, "structure": {"cell": {"a": 6.126, "c": 4.23}, "sites": [["Sc", "4g", 0.1706, 0.6706, 0], ["Ni", "2b", 0, 0, 0.5], ["Si", "4h", 0.3596, 0.8596, 0.5]], "relaxed_in": "r²SCAN", "starting_structure": "a calculated one from the Alexandria database"}, "ground_state": {"method": "r²SCAN", "program": "our DFT code", "energy_above_hull_meV_per_atom": 82, "magnetic_order": "none"}, "notes_on_the_results": {"notes": ["The remaining notes are on the crystal's structure and ground state.", "Another structure of this formula, one built by analogy with a form of Sc₂FeSi₂, in space group C2/m, lies 78 meV per atom below the crystal."]}, "run_times": {"this_property": ["Our DFT code, r²SCAN single point with Bader charges (10 atoms, 512 k-points): 42 s on 4 vCPUs (Intel Xeon)."]}}